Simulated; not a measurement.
{"formula": "Ba3Ag3Ga", "space_group": "C2/m", "property": "plasma frequency and Fermi velocity", "method": {"name": "r²SCAN", "program": "The DFT code and BoltzTraP2 26.3.1", "known_error": "In our tests on 28 metals, its plasma frequencies missed the measured ones by 13% in the median and were mostly too high, most of all in the magnets Fe and FeSn, at 1.7 and 2.6 times the measured."}, "notes": ["BoltzTraP2 interpolated the bands from 1009 irreducible k-points. The sums over the Fermi surface are at 300 K, without spin–orbit coupling. The plasma frequency is Drude's, unscreened. All electrons are taken to have one mean free path λ, which isn't calculated. Correlations that make electrons heavier are left out."], "structure": {"cell": {"a": 12.433, "b": 4.73, "c": 16.642, "beta": 109.28}, "sites": [["Ba", "4i", 0.0291, 0, 0.3922], ["Ba", "4i", 0.1031, 0, 0.9209], ["Ba", "4i", 0.2448, 0, 0.2389], ["Ag", "4i", 0.3219, 0, 0.4608], ["Ag", "4i", 0.4005, 0, 0.9205], ["Ag", "4i", 0.4514, 0, 0.7596], ["Ga", "4i", 0.2525, 0, 0.601]], "relaxed_in": "r²SCAN", "starting_structure": "a calculated one from the Alexandria database"}, "values": {"plasma_frequency_eV": 2.2, "rms_fermi_velocity_1e5_m_per_s": 3.05, "resistivity_times_mean_free_path_1e-16_ohm_m2": 34.0, "lowest_plasma_frequency_eV": 1.56, "highest_plasma_frequency_eV": 2.64, "resistivity_times_mean_free_path_along_best_axis_1e-16_ohm_m2": 26.1, "resistivity_times_mean_free_path_along_worst_axis_1e-16_ohm_m2": 54.9}, "ground_state": {"method": "r²SCAN", "program": "dft", "energy_above_hull_meV_per_atom": 47, "magnetic_order": "none"}, "notes_on_the_results": {"notes": ["The plasma frequency is 2.64 eV at 12° from the normal to the ab plane, 2.27 along b and 1.56 at 12° from a, with a root mean square of 2.20. On their own k-mesh, these sums have 0.66 states per eV and atom at the Fermi level.", "The resistivity times λ is 26.1 × 10⁻¹⁶ Ω m² at 11° from the normal to the ab plane, 31.4 along b and 54.9 at 11° from a, with a harmonic mean of 34.0."]}, "run_times": {"this_property": ["r²SCAN single point with band energies, 7 runs (14 atoms, 120 k-points): from 26 s (bands at 148 k-points) to 1.7 min (bands at 320 k-points) on 16 vCPUs (Intel Xeon), summing to 6.8 min.", "BoltzTraP2, band interpolation and Boltzmann transport, 4 runs (14 atoms, 9 bands): from 3 s (58 irreducible k-points) to 9 s (1,009 irreducible k-points) on 4 vCPUs (AMD EPYC), summing to 20 s.", "Together these used 1.8 vCPU-hours."]}}